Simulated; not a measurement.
{"formula": "C19H16BrOP", "space_group": "P2_1", "property": "spin–orbit splittings at the band edges", "method": {"name": "r²SCAN with spin–orbit coupling", "program": "dft", "known_error": "In our tests on 11 semiconductors with no atom heavier than tellurium, r²SCAN's split-off energies were typically 5% under the measured ones (in Carrier and Wei, arXiv:cond-mat/0403409), while its gaps are usually too narrow, and its spin splittings have had only one test against measurement (Sakano et al., arXiv:1205.3005)."}, "notes": ["The bands, and so the gap, were made self-consistent with spin–orbit coupling, with no atom moved.", "Coordinates of k are in the reciprocal axes of the conventional cell.", "The remaining notes are on the crystal's structure and ground state.", "In a crystal of molecules, the gap in r²SCAN+rVV10 was typically 35 to 45% narrower than by G₀W₀ in our tests."], "structure": {"cell": {"a": 7.602, "b": 7.854, "c": 13.688, "beta": 93.72}, "sites": [["C", "2a", 0.0078, 0, 0.3331], ["C", "2a", 0.033, 0.7601, 0.5799], ["C", "2a", 0.0829, 0.5927, 0.5999], ["C", "2a", 0.1043, 0.3328, 0.3723], ["C", "2a", 0.1195, 0.3106, 0.9816], ["C", "2a", 0.1484, 0.0679, 0.2849], ["C", "2a", 0.1931, 0.2375, 0.3056], ["C", "2a", 0.2787, 0.6908, 0.8615], ["C", "2a", 0.342, 0.8099, 0.9302], ["C", "2a", 0.3622, 0.2081, 0.0837], ["C", "2a", 0.3916, 0.7955, 0.2761], ["C", "2a", 0.3968, 0.5817, 0.819], ["C", "2a", 0.4255, 0.0521, 0.6085], ["C", "2a", 0.4231, 0.0882, 0.1546], ["C", "2a", 0.4234, 0.8208, 0.3768], ["C", "2a", 0.4523, 0.0273, 0.7089], ["C", "2a", 0.4549, 0.6476, 0.2338], ["C", "2a", 0.487, 0.1991, 0.5655], ["C", "2a", 0.4787, 0.3195, 0.0421], ["H", "2a", 0.018, 0.7756, 0.0326], ["H", "2a", 0.1004, 0.8324, 0.5263], ["H", "2a", 0.1438, 0.4635, 0.3868], ["H", "2a", 0.1291, 0.4457, 0.0007], ["H", "2a", 0.139, 0.6838, 0.8401], ["H", "2a", 0.1907, 0.5342, 0.5642], ["H", "2a", 0.1904, 0.2871, 0.9159], ["H", "2a", 0.2528, 0.8977, 0.9629], ["H", "2a", 0.3008, 0.2951, 0.2695], ["H", "2a", 0.354, 0.9573, 0.5644], ["H", "2a", 0.3481, 0.4888, 0.7653], ["H", "2a", 0.3765, 0.9364, 0.4097], ["H", "2a", 0.4018, 0.914, 0.7426], ["H", "2a", 0.4305, 0.626, 0.1557], ["H", "2a", 0.4314, 0.4132, 0.9887], ["H", "2a", 0.4626, 0.2204, 0.4874], ["P", "2a", 0.2595, 0.939, 0.1959], ["O", "2a", 0.1862, 0.2063, 0.0609], ["Br", "2a", 0.0647, 0.2709, 0.6913]], "relaxed_in": "r²SCAN+rVV10", "starting_structure": "a measured one from the Crystallography Open Database"}, "values": {"r²SCAN_gap_without_the_coupling_eV": 3.4, "r²SCAN_gap_with_the_coupling_eV": 3.4, "valence_top_at": "zone-boundary point k = (0.5, 0, 0)", "conduction_bottom_at": "zone-boundary point k = (0.5, 0, 0)", "valence_spin_splitting_meV": 0, "valence_spin_splitting_coefficient_α_eV_Å": "under 0.05", "conduction_spin_splitting_meV": 0, "conduction_spin_splitting_coefficient_α_eV_Å": "under 0.05"}, "ground_state": {"method": "r²SCAN+rVV10", "program": "dft", "energy_above_hull_meV_per_atom": 224, "magnetic_order": "none"}, "notes_on_the_results": {"notes": ["Without the coupling, neither edge is a threefold level that lies clear of the other bands, so no split-off energy is given.", "Spins at the valence edge: the band's two branches lie within 1 meV of each other. Near the zone-boundary point k = (0.5, 0, 0) they have no splitting that is linear in k, or one with a coefficient under 0.05 eV Å. The fit gives about 0.014, which is too small to be resolved here.", "Spins at the conduction edge: the band's two branches lie within 1 meV of each other. Near the zone-boundary point k = (0.5, 0, 0) they have no splitting that is linear in k, or one with a coefficient under 0.05 eV Å. The fit gives about 0.015, which is too small to be resolved here."]}, "run_times": {"this_property": ["r²SCAN single point, 2 runs (76 atoms): 15 s (12 k-points) and 29 s (48 k-points) on 16 vCPUs (Intel Xeon).", "r²SCAN single point with band energies, 2 runs (76 atoms, 12 k-points): 49 s (bands at 28 k-points) and 52 s (bands at 42 k-points) on 16 vCPUs (Intel Xeon).", "r²SCAN+SOC single point with band energies (76 atoms, 12 k-points, with a search for the band edges over many further k-points): 5.7 min on 16 vCPUs (Intel Xeon).", "Together these used 2.2 vCPU-hours."]}}